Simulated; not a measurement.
{"film": "amorphous In–Ga–Zn oxide (In:Ga:Zn = 3:2:1)", "defect": "an oxygen vacancy", "method": "Plane-wave PAW DFT in VASP 6.6.1, with the potentials In_d, Ga_d_GW, Zn, O and H, at 450 eV, in a periodic amorphous cell of about 72 metal atoms, made self-consistent at the one k-point (¼, ¼, ¼). Each run begins with a rough one in PBEsol, which in a charged cell gives a BRMIX warning, as it starts from neutral atoms. Every run is a single point at a structure that r²SCAN relaxed in our DFT code, in a cell that a learned potential had quenched. A defect's structure is a minimum from a search about one site. It needn't be the lowest there, nor its charge the stable one. The cell has one defect for about 100 O, and a uniform background cancels any charge. Its O are matched to the perfect film's by the least movement, which also names any vacant site, and a distance from the defect is from the nearest of that site and its H. r²SCAN and LAK are meta-GGAs, and HSE06 is a screened hybrid. A quadrupole coupling, as NMR sees it, is C_Q = eQV_zz/h, where V_zz is the largest principal value in size of the electric field gradient at the nucleus, with the atoms at rest and no spin. η is that tensor's asymmetry, from 0 to 1, and near 1 the sign of C_Q means little. Q is 2.85783 for ²H, −25.58 for ¹⁷O, 772 for ¹¹⁵In, 107 for ⁷¹Ga and 122 for ⁶⁷Zn, in mb (Pyykkö, Mol. Phys. 116, 1328, 2018), the last good to 8%. The cores are frozen, so their polarisation is left out. The atoms described are any H, any hydroxyl's O, the nearest metal to any H on metal and, where electrons are trapped, the nearby metal or pair of metals whose spheres gain most s electrons in r²SCAN. Beside an H, those must also match the metals that hold the electrons in our DFT code. If that leaves no O or no metal, the most changed one is added, which is that within 4 Å whose 1s level the defect moves most, up or down. In, Ga and Zn count as bonded to O within 2.65, 2.35 and 2.5 Å, and to H within 2.45, 2.2 and 2.25, and H to O within 1.3.", "film's_making": "The film is modelled by 8 cubic, periodic and stoichiometric cells of 174 atoms, with no surface and no hydrogen of their own. A learned potential cooled each from a melt, at 10 K/ps from 1,900 to 700 K, at no pressure. r²SCAN relaxed the cells to zero pressure, though a cube keeps a shear stress of about 1 GPa, and aged them: it put a vacancy (neutral, and +2) or a proton at each O, or a hydride beside each metal atom, relaxed, undid that and relaxed again, and kept any form that was over 0.04 eV lower with no O–O or metal–metal bond. A wider search can still find lower ones. A sputtered or ALD film isn't made so, and its structure may differ.", "known_errors": "Against PySCF's r²SCAN with all electrons in 11 small molecules, the gradients at In, Ga and Zn were on average 10 to 12% too small with the usual potentials, and 2 to 4% with semicore ones, which free the next s and p shells. With either they were about 4% too small at O, and 3% too large at H. In four cells of amorphous InGaZnO₄, semicore potentials raised In's by 10%, Ga's by 9% and Zn's by 4%. No value here is corrected for that. In five defects' cells with the usual potentials, a cutoff of 600 eV or four k-points moved an element's in r²SCAN by under 1% on average. No larger cell was tried, and no second code has repeated a film.", "lab_check": "Against seven measured couplings of Zn, Ga and O in crystalline oxides and hydroxides, r²SCAN's median miss was 20%, which misses our bar of 15%, LAK's 20% and HSE06's 18%. r²SCAN's were 20 to 26% too small at three Ga, 43% at the one Zn, and up to 17% too large at three O. With semicore potentials, which we tried afterwards, its median miss was 18%. We found none at In or H, or in a film.", "series": "Quadrupole couplings: oxygen vacancies in amorphous In–Ga–Zn oxide (In:Ga:Zn = 3:2:1)", "cell": {"name": "cell 4, site 166", "atoms_with_no_defect": "In36 Ga24 Zn12 O102", "side_Å": 13.03, "film's_density_g/cm³": 6.15}, "charge": "+2", "metals_about_the_vacant_site_in_the_perfect_film": "In3", "atoms_within_4_Å_of_the_defect_or_described_below,_by_their_numbers_in_this_cell,_xyz_in_Å": "the vacant site: 0.00 0.00 0.00; In 16: 1.18 -0.18 -1.63; O 167: 2.01 0.41 0.26; In 33: 1.22 -1.15 1.54; O 83: -0.75 0.59 -2.19; In 0: -2.24 0.79 -0.50; O 140: -1.82 0.20 1.69; O 96: -0.45 -2.38 1.26; O 106: -2.62 -1.35 -0.33; O 73: 2.19 -2.12 -0.12; Ga 41: -2.14 -1.61 1.47; O 136: -1.56 2.84 -0.04; O 89: 0.66 -0.11 3.27; Ga 39: 2.51 2.20 0.39; O 153: 1.92 1.76 -2.30; O 134: 1.18 3.41 0.05; O 111: 0.89 -1.76 -3.05; Ga 46: -1.39 1.22 3.21; O 132: -0.08 2.43 2.86", "nuclei": [{"nucleus": "¹⁷O of atom 167", "is": "the most changed O within 4 Å", "neighbours_(and_how_many_O_each_metal_has)": "Ga at 1.86 Å (4 O), In at 2.14 Å (5 O), In at 2.17 Å (5 O)", "from_the_defect_Å": 2.06, "in_the_perfect_film": "Ga at 1.82 Å (4 O), In at 2.15 Å (6 O), In at 2.35 Å (6 O), In at 2.52 Å (7 O)", "moved_from_there_Å": 0.68, "in_the_perfect_film_in_r²SCAN": {"C_Q_MHz": 3.58, "η": 0.79}, "C_Q_MHz": {"r²SCAN": -3.78, "LAK": -3.58, "HSE06": -3.95}, "η": {"r²SCAN": 0.94, "LAK": 0.88, "HSE06": 0.98}}, {"nucleus": "¹¹⁵In of atom 16", "is": "the most changed metal within 4 Å", "neighbours": "O at 2.14, 2.14, 2.15, 2.18 and 2.22 Å; nearest metal Ga at 3.03 Å", "from_the_defect_Å": 2.02, "in_the_perfect_film": "O at 2.03, 2.15, 2.18, 2.24, 2.42, 2.52 and 2.59 Å; nearest metal Ga at 3.03 Å", "moved_from_there_Å": 0.07, "in_the_perfect_film_in_r²SCAN": {"C_Q_MHz": -281, "η": 0.81}, "C_Q_MHz": {"r²SCAN": 231, "LAK": 228, "HSE06": 242}, "η": {"r²SCAN": 0.5, "LAK": 0.5, "HSE06": 0.51}}], "other_atoms_within_4_Å": {"columns": "the atom (and its neighbours), its distance from the defect in Å, C_Q in MHz in the perfect film in r²SCAN, the same here in r²SCAN, LAK and HSE06, and η here in r²SCAN", "rows": ["In 33 (5 O, was 6 O) 2.28 217 -191 -188 -203 0.82", "O 83 (In4) 2.39 3.15 3.92 3.67 4.15 0.57", "In 0 (6 O) 2.42 -322 98 97 106 0.86", "O 140 (InGa2, was In2Ga2) 2.50 -3.24 4.52 4.31 4.67 0.41", "O 96 (InGaZn, was InGaZn2) 2.74 2.49 5.16 4.71 5.41 0.62", "O 106 (InGaZn) 2.96 5.19 5.24 4.82 5.47 0.25", "O 73 (In2Ga, was In3Ga) 3.05 -3.16 2.95 -2.68 3.14 0.95", "Ga 41 (4 O) 3.05 16.2 -11.6 -11.7 -12.3 0.75", "O 136 (In3Ga) 3.24 4.57 5.21 4.98 5.33 0.29", "O 89 (In2Ga, was In2Ga2) 3.34 1.86 3.45 3.35 3.56 0.20", "Ga 39 (4 O) 3.36 -16.1 9.4 9.4 9.8 0.94", "O 153 (In3Ga) 3.48 -2.58 -2.41 -2.32 -2.55 0.80", "O 134 (In2Ga) 3.61 5.66 5.48 5.10 5.73 0.35", "O 111 (In3Zn) 3.63 3.09 -3.40 -3.11 -3.66 0.66", "Ga 46 (4 O, was 5 O) 3.70 16.3 19.6 19.9 20.4 0.51", "O 132 (In2Ga) 3.75 5.21 5.13 4.69 5.43 0.40"]}, "run_times": ["r²SCAN ground state, with core levels and field gradients, in VASP, 2 runs (173 to 174 atoms): 469 to 548 s each on 16 vCPUs (AMD EPYC).", "LAK ground state, with core levels and field gradients, in VASP (173 atoms): 647 s on 16 vCPUs (AMD EPYC).", "HSE06 ground state, with core levels and field gradients, in VASP (173 atoms): 4,088 s on 16 vCPUs (AMD EPYC)."]}